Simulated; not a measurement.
{"formula": "Sr2PtCuN", "space_group": "P4/mmm", "property": "optical response and colour of a metal", "method": {"name": "r²SCAN", "program": "dft", "known_error": "In our tests on 21 metals, its reflectance near 633 nm missed the measured one by 4 percentage points in the median, but by 19 to 28 in copper, TiN and AuAl₂, and in an earlier test by 38 in VN."}, "notes": ["The spectrum is that of independent particles, without local fields or spin–orbit coupling. The free electrons' damping isn't calculated, but taken as 0.1 eV. The transitions between bands are smeared by 0.1 eV, and their lifetimes, which would smooth peaks and dips, are left out.", "A reflectance is a flat surface's at normal incidence, and the colour is that of its mirror reflection in daylight. They and ε are means over polarisations. The film is free-standing and has that mean ε, and the sunlight is AM1.5G. The sphere is far smaller than the wavelength, and a value for a range is a mean over photon energy.", "r²SCAN puts the filled d bands of Cu too high, so any transitions from them begin too low, in a true metal by some tenths of an eV.", "The lowest plasmon is taken as the first energy at which ε₁ rises through zero with an ε₂ under 2, or under 5 if that zero is sharp. The strongest peak of energy loss can lie far higher. Over 8 eV ε₁ often grazes zero, so the plasmon can be many eV wide, and another zero could have counted. Its energy hasn't been tested against measurement."], "structure": {"cell": {"a": 5.271, "c": 3.685}, "sites": [["Sr", "2e", 0, 0.5, 0.5], ["Pt", "1a", 0, 0, 0], ["Cu", "1c", 0.5, 0.5, 0], ["N", "1d", 0.5, 0.5, 0.5]], "relaxed_in": "r²SCAN", "starting_structure": "a calculated one from the Alexandria database"}, "values": {"unscreened_plasma_energy_of_free_electrons_eV": 1.57, "least_unscreened_plasma_energy_over_polarisations_eV": 1.22, "polarisation_of_plasmon_and_onset": "along c", "lowest_plasmon_eV": 9.93, "interband_onset_eV": null, "reflectance_percent": {"450 nm": 47, "550 nm": 44, "633 nm": 42, "650 nm": 42}, "permittivity_at_633_nm": {"ε1": 12, "ε2": 11}, "interband_ε2": {"0.5 eV": 12, "0.75 eV": 9.3, "1 eV": 9.1, "1.25 eV": 8.8, "1.5 eV": 8.9, "2 eV": 12, "3 eV": 13, "5 eV": 3.8}, "colour_CIELAB": {"L*": 72, "a*": -1, "b*": -3, "C*": 3}, "sunlight_absorbed_by_an_opaque_piece_percent": 59, "daylight_through_a_10_nm_film_percent": 31, "width_of_hyperbolic_range_eV": 0.0, "absorption_of_a_small_sphere_in_water_um2_per_um3": {"400 to 700 nm": 14, "700 to 1350 nm": 3.8}, "mean_interband_ε2_from_800_to_2500_nm": 9.2}, "ground_state": {"method": "r²SCAN", "program": "dft", "energy_above_hull_meV_per_atom": 84, "magnetic_order": "none"}, "notes_on_the_results": {"notes": ["The free electrons' plasma energy is 1.57 eV (1.2 across c and 2.1 along c). The plasmon is given for light polarised along c, where the crystal conducts best. That polarisation's ε₁ first rises through zero at 0.61 eV, but with an ε₂ of 18 that is too damped to count as a plasmon. The lowest zero that is sharp, or has little loss, is the plasmon at 9.93 eV.", "Up to 8 eV, the mean ε₂ of the transitions between bands has local peaks of 15 at 2.7 eV and 3.8 at 7.2 eV. For light polarised along c, the ε₂ of the transitions between bands is already over 1 at 0.3 eV, the lowest energy that is looked at, so no onset is given. A clear window, in which it stays under 1 just above the plasmon, is looked for only where the plasmon lies under 5 eV.", "At 633 nm, depending on the polarisation, it reflects 41% across c and 46% along c, a contrast of 5 points.", "Between 0.5 and 5 eV, a small sphere of it in water absorbs with its most prominent peak at 4.24 eV, where its cross-section for each volume is 90 μm² per μm³ and ε is −1.8 + 4.2i for the polarisation that absorbs most. The sphere's plasmon needs ε₁ near −3.5 and a small ε₂.", "From 2.26 eV to 2.93 eV, ε₁ is negative for one polarisation and positive for another, and that is the widest of several such stretches. But to count as hyperbolic it has to be larger in size than ε₂ in both, and no such range is 0.05 eV wide. Within that stretch it comes nearest at 2.64 eV, where ε is 8.3 + 17i across c and −1.7 + 9.8i along c."]}, "run_times": {"this_property": ["r²SCAN single point with independent-particle optics (5 atoms, 588 k-points, 294-point k-mesh for the optics, 77 bands, k·p interpolation between the k-points): 39 s on 4 vCPUs (Intel Xeon)."]}}